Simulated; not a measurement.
{"formula": "W3MoSe6S2", "space_group": "P3m1", "property": "phonon spectrum", "method": {"name": "harmonic phonons by finite displacements in r²SCAN+rVV10", "program": "The DFT code for the forces and phonopy 4.13 for the interpolation, with our own scripts for the force constants and sums", "known_error": "In our tests of r²SCAN on insulators without moments, the highest optical frequency at Γ, without any longitudinal shift, was typically 1.3% from the measured one (91 crystals) and the entropy at 298 K 1.2% (62), with nine in ten within about 6 and 4%, but one soft polar mode was 30% too low."}, "notes": ["The force constants are from frozen waves at 4 distinct wavevectors, on a superlattice that is at least 6 Å across.", "The LO–TO splitting is from Born charges and ε∞ found by perturbation theory with r²SCAN.", "The sums over the modes are given whether or not the crystal survives to each temperature, and leave out anharmonicity and thermal expansion.", "An instability between the calculated wavevectors could be missed, as could a weak one to a uniform strain.", "The Debye temperature is that of a Debye spectrum with the same mean frequency, and can lie far from the usual one, which rests on the sound waves.", "The dispersion's lines are in the reciprocal axes of the conventional cell, and run from Γ up to the wave that doubles the primitive cell. A point with * is interpolated, which is least sure for the lowest branches, and can make a real mode imaginary. At ζ = 0 the longitudinal modes have their shift for that direction. On a superlattice under 10 Å across, a low mode with * can be off by half or more, as one was in our test of HfVGe.", "The values leave out spin–orbit coupling."], "caution": "Some of these results are doubtful; see the notes after them.", "values": {"has_imaginary_modes": false, "highest_frequency_cm-1": 423, "optical_frequencies_at_gamma_cm-1": [16, 16, 16, 16, 24, 24, 28, 29, 41, 170, 170, 176, 176, 177, 177, 246, 250, 250, 250, 250, 253, 255, 286, 286, 290, 290, 312, 313, 340, 340, 358, 418, 423], "frequencies_at_zone_boundary_cm-1": {"A": [8, 8, 9, 9, 14, 16, 21, 21, 22, 22, 35, 39, 170, 170, 176, 176, 177, 177, 246, 250, 250, 250, 250, 253, 255, 286, 286, 290, 290, 312, 313, 340, 340, 358, 418, 423], "M": [102, 103, 113, 125, 127, 130, 130, 132, 136, 143, 163, 167, 188, 196, 197, 210, 216, 219, 228, 237, 237, 245, 245, 264, 264, 268, 269, 287, 301, 303, 308, 323, 331, 352, 356, 400], "L": [102, 103, 113, 125, 127, 130, 130, 132, 136, 143, 163, 167, 188, 196, 197, 210, 216, 219, 228, 237, 237, 245, 245, 264, 264, 268, 269, 287, 301, 303, 308, 323, 331, 352, 356, 400]}, "dispersion_cm-1": {"(ζ, 0, 0)": {"ζ = 0": [0, 0, 0, 16, 16, 17, 17, 24, 24, 28, 29, 41, 170, 170, 176, 176, 177, 177, 246, 250, 250, 250, 251, 253, 255, 286, 286, 290, 291, 312, 313, 340, 340, 358, 418, 423], "ζ = 1/4*": [71, 72, 79, 80, 80, 86, 86, 88, 103, 103, 123, 124, 179, 186, 187, 199, 206, 207, 227, 229, 230, 248, 248, 270, 271, 287, 288, 289, 297, 303, 315, 331, 333, 346, 388, 409], "ζ = 1/2": [102, 103, 113, 125, 127, 130, 130, 132, 136, 143, 163, 167, 188, 196, 197, 210, 216, 219, 228, 237, 237, 245, 245, 264, 264, 268, 269, 287, 301, 303, 308, 323, 331, 352, 356, 400]}, "(ζ, ζ, 0)": {"ζ = 0": [0, 0, 0, 16, 16, 17, 17, 24, 24, 28, 29, 41, 170, 170, 176, 176, 177, 177, 246, 250, 250, 250, 251, 253, 255, 286, 286, 290, 291, 312, 313, 340, 340, 358, 418, 423], "ζ = 1/3*": [126, 127, 133, 133, 141, 142, 142, 147, 154, 164, 166, 167, 201, 205, 208, 209, 210, 214, 215, 218, 218, 250, 250, 257, 257, 270, 270, 286, 296, 302, 320, 324, 329, 343, 346, 397], "ζ = 1/2": [102, 103, 113, 125, 127, 130, 130, 132, 136, 143, 163, 167, 188, 196, 197, 210, 216, 219, 228, 237, 237, 245, 245, 264, 264, 268, 269, 287, 301, 303, 308, 323, 331, 352, 356, 400]}, "(0, 0, ζ)": {"ζ = 0": [0, 0, 0, 16, 16, 17, 17, 24, 24, 28, 29, 41, 170, 170, 176, 176, 177, 177, 246, 250, 250, 250, 250, 253, 255, 286, 286, 290, 290, 312, 313, 340, 340, 358, 418, 423], "ζ = 1/4*": [4, 4, 8, 13, 13, 19, 19, 22, 23, 23, 33, 40, 170, 170, 176, 176, 177, 177, 246, 250, 250, 250, 250, 253, 255, 286, 286, 290, 290, 312, 313, 340, 340, 358, 418, 423], "ζ = 1/2": [8, 8, 9, 9, 14, 16, 21, 21, 22, 22, 35, 39, 170, 170, 176, 176, 177, 177, 246, 250, 250, 250, 250, 253, 255, 286, 286, 290, 290, 312, 313, 340, 340, 358, 418, 423]}}, "density_of_states": {"bin_width_cm-1": 25, "percent_of_modes": [0, 2, 3, 5, 10, 9, 4, 8, 11, 11, 9, 6, 8, 7, 2, 1, 2]}, "mean_frequency_cm-1": 216, "mean_frequency_by_element_cm-1": {"W": 168, "Mo": 238, "Se": 201, "S": 324}, "debye_temperature_of_the_mean_frequency_K": 415, "widest_gap_cm-1": 0, "zero_point_energy_meV_per_atom": 40.2, "vibrational_free_energy_meV_per_atom": {"50 K": 40, "100 K": 37, "200 K": 23, "298 K": -1, "600 K": -118, "1000 K": -330}, "vibrational_entropy_J_per_K_mol_atoms": {"50 K": 2.2, "100 K": 7.9, "200 K": 19.4, "298 K": 28.0, "600 K": 44.5, "1000 K": 57.0}, "isochoric_heat_capacity_J_per_K_mol_atoms": {"50 K": 4.7, "100 K": 12.5, "200 K": 20.1, "298 K": 22.5, "600 K": 24.3, "1000 K": 24.7}, "isochoric_specific_heat_at_298_K_J_per_g_K": 0.228, "mean_on_site_force_constant_N_per_m": {"W": 385, "Mo": 366, "Se": 206, "S": 209}, "rms_displacement_along_one_axis_at_298_K_Å": {"W": 0.064, "Mo": 0.065, "Se": 0.072, "S": 0.073}, "rms_displacement_along_one_axis_at_0_K_Å": {"W": 0.027, "Mo": 0.031, "Se": 0.036, "S": 0.044}, "rms_displacement_by_axis_at_298_K_Å": {"W": {"c": 0.064, "perpendicular to c": 0.064}, "Mo": {"c": 0.065, "perpendicular to c": 0.065}, "Se": {"c": 0.069, "perpendicular to c": 0.073}, "S": {"c": 0.07, "perpendicular to c": 0.074}}}, "structure": {"cell": {"a": 3.266, "c": 25.963}, "sites": [["W", "1a", 0, 0, 0], ["W", "1a", 0, 0, 0.5003], ["W", "1b", "1/3", "2/3", 0.2459], ["Mo", "1b", "1/3", "2/3", 0.7543], ["Se", "1a", 0, 0, 0.1813], ["Se", "1a", 0, 0, 0.3105], ["Se", "1a", 0, 0, 0.69], ["Se", "1a", 0, 0, 0.8187], ["Se", "1b", "1/3", "2/3", 0.4357], ["Se", "1b", "1/3", "2/3", 0.565], ["S", "1b", "1/3", "2/3", 0.059], ["S", "1b", "1/3", "2/3", 0.941]], "relaxed_in": "r²SCAN+rVV10", "starting_structure": "a calculated one from the Alexandria database"}, "ground_state": {"method": "r²SCAN+rVV10", "program": "dft", "energy_above_hull_meV_per_atom": 12, "magnetic_order": "none"}, "notes_on_the_results": {"notes": ["The optical frequencies at Γ are without the shift of the longitudinal modes, which takes none above the highest.", "The zone's boundary is listed only where a wave doubles the cell. The softest mode there has 51% of its kinetic energy on W and 46% on Se, and moves the atoms mostly perpendicular to c.", "The spectrum has no gap wider than 6 cm⁻¹.", "The displacements are rough, since they rest on long waves that slide layers, chains or molecules past one another.", "The remaining notes are on the crystal's structure and ground state.", "At its size, the gap in r²SCAN+rVV10 is typically 20 to 40% too narrow, by our tests, and can be under half the real one."]}, "run_times": {"this_property": ["r²SCAN+rVV10 single point, 85 runs: from 16 s (12 atoms, 384 k-points) to 2.6 min (24 atoms, 192 k-points) on 16 vCPUs (AMD EPYC), summing to 99 min.", "r²SCAN DFPT permittivity and Born charges with their ground state (12 atoms, 225 k-points, further k-points of its own for the field's response): 70 s on 16 vCPUs (AMD EPYC).", "phonopy, phonon spectrum and thermal properties from given force constants (12 atoms): 3 s on 4 vCPUs (AMD EPYC).", "phonopy, phonon density of states from given force constants (12 atoms): 2 s on 4 vCPUs (AMD EPYC).", "phonopy, phonon dispersion from given force constants (12 atoms): 2 s on 4 vCPUs (AMD EPYC).", "Together these used 27 vCPU-hours."]}}